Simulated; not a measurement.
{"formula": "TlNpO2(CO3)", "space_group": "P6_3/mmc", "property": "effective masses", "method": {"name": "r²SCAN without spin–orbit coupling or phonons, as the bare bands' conductivity masses, averaged over each edge's carriers at 300 K", "program": "The DFT code and BoltzTraP2 26.3.1"}, "notes": ["A carrier's mass is the harmonic mean over directions.", "The distance to the next band is the least at one k-point, among the states within 0.1 eV of the edge.", "The masses are averaged over magnetic domains.", "The moments are held in their order, which a real crystal may have lost at 300 K. Another order, even of nearly the same energy, can halve or double a heavy mass.", "Values are capped at 50 mₑ. A heavier mass is only rough, and the interpolation's noise can make it far too light.", "In reality an actinide's 5f bands are much changed by spin–orbit coupling and by correlation, which are left out, so the figures for any edge that is made of them are only a rough guide.", "The remaining notes are on the crystal's structure and ground state.", "A partly filled 5f shell has several states in r²SCAN, and a calculation can end in one that is up to 0.1 eV per atom above the lowest, with another gap and another ranking of the magnetic orders.", "The ground state's moments on neptunium are the spins alone, without the orbital moments that spin–orbit coupling brings. The real moments on neptunium, and their order, may be quite different, or they may vanish.", "r²SCAN puts the filled 5f levels of neptunium too high and the empty ones too low, so the real gap may be much wider than r²SCAN's, as it was by 1.5 to 2 eV in our tests of three dioxides.", "r²SCAN can choose the wrong magnetic order, or give one to a crystal that really has none."], "caution": "Some of these results are doubtful; see the notes after them.", "structure": {"cell": {"a": 5.121, "c": 10.743}, "sites": [["Tl", "2a", 0, 0, 0], ["Np", "2c", "1/3", "2/3", 0.25], ["C", "2d", "1/3", "2/3", 0.75], ["O", "4f", "1/3", "2/3", 0.0805], ["O", "6h", 0.8114, 0.6228, 0.25]], "relaxed_in": "r²SCAN", "starting_structure": "a guess, made by putting other elements into another crystal's structure, and relaxing or resizing it with learned potentials"}, "values": {"electron_mass_mₑ": 49, "electron_masses_by_direction_mₑ": {"in the ab plane": 33, "along c": "over 50"}, "electron_density_of_states_mass_mₑ": 24, "effective_density_of_conduction_states_at_300_K_per_cm3": 2.9e+21, "distance_to_the_next_conduction_band_of_its_spin_eV": 0.0, "hole_mass_mₑ": "over 50", "hole_masses_by_direction_mₑ": {"in the ab plane": 40, "along c": "over 50"}, "hole_density_of_states_mass_mₑ": 29, "effective_density_of_valence_states_at_300_K_per_cm3": 3.9e+21, "distance_to_the_next_valence_band_of_its_spin_eV": 0.0}, "ground_state": {"method": "r²SCAN", "program": "dft", "energy_above_hull_meV_per_atom": 0, "magnetic_order": "antiferromagnetic", "kind_of_order_is_decided_in_this_method": false}, "notes_on_the_results": {"notes": ["Electrons: 32.9 mₑ in the ab plane and 13000 along c, with a harmonic mean of 49.3. Their density-of-states mass, with all bands and valleys, is 23.5 mₑ. At the edge's own wavevector, the next band of its spin lies 0.01 eV higher. Among the states within 0.1 eV of the edge, that vertical distance falls to zero.", "Holes: 39.6 mₑ in the ab plane and 21000 along c, with a harmonic mean of 59. Their density-of-states mass, with all bands and valleys, is 29.0 mₑ. Two bands of one spin meet at the edge, to within 5 meV.", "The gap of these bands, 1.73 eV, is well under HSE06's, 4.04, so their edges may be other states than the real ones, or have other shapes.", "The magnetic cell is twice as large as the crystal's primitive cell. That folds the bands, so the next band can be the same one, brought from another wavevector.", "The remaining notes are on the crystal's structure and ground state.", "The magnetic order is undecided, since the lowest states are too close to rank with confidence.", "The gap depends on the order: in r²SCAN and on the same k-points, another state, with a net moment of 2.0 μB per formula unit, has a gap that is 0.12 eV narrower.", "In its magnetic order, a distortion strains the crystal by up to 0.4% and shifts atoms by up to 0.03 Å, which is averaged out in the structure that is given."], "on_the_method": {"known_error": "We have no test on magnets or on bands as narrow as its electrons' and holes', whose masses depend strongly on the functional, and whose real carriers often hop as small polarons."}}, "run_times": {"this_property": ["r²SCAN single point with band energies, 5 runs (32 atoms, 96 k-points, spin-polarised): from 1.7 min (bands at 40 k-points) to 19 min (bands at 320 k-points) on 16 vCPUs (Intel Xeon), summing to 39 min.", "BoltzTraP2, band interpolation and Boltzmann transport (32 atoms, 18 bands, 40 irreducible k-points): 4 s on 4 vCPUs (Intel Xeon).", "Together these used 10 vCPU-hours."]}}